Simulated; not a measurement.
{"formula": "Nb9MoO25", "space_group": "C2", "property": "orbital make-up of the electronic states", "method": {"name": "r²SCAN+U (U = 2.7 eV on Mo), with Löwdin's projections of the states", "program": "our DFT code", "known_error": "In our tests on eleven compounds of Cr to Ni, VASP's U, which acts on other orbitals than our DFT code's, gave the d states 1 to 9 points more of the valence edge, in one made the lowest empty state another band's, and moved the d states' centre up by up to 0.4 eV and the anion's p down by up to 0.6 in the five where those were compared, while another choice of orbitals often changes a share by 10 to 60% of itself."}, "notes": ["Our DFT code projects the states on free atoms' orbitals, made orthogonal by Löwdin's method, and our own script averages over energy, so counts and shares are approximate.", "A shell's centre is the mean energy of the middle 80% of its filled states, over all its element's atoms, and its marks are the means around their 10% and 90% points. Its count includes its share of the bonds, so a formally empty shell has one too.", "What a shell has below the lowest energy that is counted, as in the 2s bands of N, O and F, is left out, so its count can be short.", "Energies are from the Fermi level, and states are counted down to −12 eV. A shell may have gaps between its marks, so its centre is a mean and needn't be a level. Weight in a distant band can pull a mark far out, and the centre too.", "The U lowers the filled states of the shell that it acts on and raises the empty ones, so these figures depend on its size.", "Densities of states are of both spins, and are converged to about 5%, except beside narrow peaks and in dips. Those at the Fermi level are averaged over about 0.1 eV, so beside a steep edge they take in its tail.", "The rest of the states lies in shells that aren't named, such as most elements' outer s, or in no orbital, as between the atoms. Most metals' empty p shells aren't projected on, so their neighbours' counts and shares take in part of that weight.", "The remaining notes are on the crystal's structure and ground state.", "r²SCAN+U can choose the wrong magnetic order, or give one to a crystal that really has none."], "caution": "The crystal's structure or ground state is in some doubt; see the notes after the results.", "values": {"filled_shells": {"Nb 4d": {"electrons_per_atom": 2.5, "centre_eV": -6.28, "lower_mark_eV": -7.9, "upper_mark_eV": -3.9}, "Mo 4d": {"electrons_per_atom": 3.3, "centre_eV": -6.79, "lower_mark_eV": -7.9, "upper_mark_eV": -4.9}, "O 2p": {"electrons_per_atom": 4.8, "centre_eV": -5.1, "lower_mark_eV": -7.5, "upper_mark_eV": -3.4}}, "states_at_the_fermi_level_per_eV_per_atom": 0.16, "mean_states_per_eV_per_atom_in_ranges_from_the_fermi_level": {"−1.5 to 0 eV": 0.018, "−0.3 to 0 eV": 0.091, "0 to 0.3 eV": 0.13, "0 to 1.5 eV": 0.31}, "shares_at_the_fermi_level_percent": {"Nb 4d": 93, "O 2p": 5, "Mo 4d": 1, "the rest": 1}, "states_at_the_fermi_level_per_eV_per_atom_of_its_element": {"Nb 4d": 0.56, "Mo 4d": 0.07, "O 2p": 0.01}}, "structure": {"cell": {"a": 22.481, "b": 3.821, "c": 15.897, "beta": 135}, "sites": [["Nb", "2a", 0, 0, 0], ["Nb", "4c", 0.0971, 0.9725, 0.3181], ["Nb", "4c", 0.124, 0.9639, 0.807], ["Nb", "4c", 0.183, 0.476, 0.559], ["Nb", "4c", 0.2209, 0.9678, 0.1238], ["Mo", "2b", 0, 0.2199, 0.5], ["O", "2a", 0, 0.479, 0], ["O", "4c", 0.0154, 0.9693, 0.7365], ["O", "4c", 0.0498, 0.9753, 0.1672], ["O", "4c", 0.0568, 0.4707, 0.4827], ["O", "4c", 0.074, 0.9693, 0.6308], ["O", "4c", 0.1112, 0.472, 0.3634], ["O", "4c", 0.1173, 0.9722, 0.0675], ["O", "4c", 0.1484, 0.4675, 0.8072], ["O", "4c", 0.1588, 0.9724, 0.5104], ["O", "4c", 0.1768, 0.9683, 0.9636], ["O", "4c", 0.2132, 0.9711, 0.39], ["O", "4c", 0.2211, 0.4701, 0.7057], ["O", "4c", 0.2478, 0.9681, 0.859]], "relaxed_in": "r²SCAN+U (U = 2.7 eV on Mo)", "starting_structure": "a guess, made by putting other elements into another crystal's structure, and relaxing or resizing it with learned potentials"}, "ground_state": {"method": "r²SCAN+U", "program": "our DFT code", "energy_above_hull_meV_per_atom": 15, "magnetic_order": "ferromagnetic"}, "notes_on_the_results": {"notes": ["Within 1.5 eV of the Fermi level the density of states, per eV and atom and averaged over about 0.1 eV, is highest (0.62) at the upper end of that range. Unaveraged, it is under 0.002, as in a gap or a very light band, from about −2.81 to −0.16 eV.", "The remaining notes are on the crystal's structure and ground state.", "The ground state's Fermi level lies about 0.2 eV above a gap of about 2.7 eV, with 1 electron between them for every 35 atoms. A functional without exact exchange, or a high symmetry, can spread out a carrier that the real crystal traps.", "The crystal comes out as a metal with its U, which suits insulators: a U favours moments, and an order of charges or orbitals that would open a gap can be missed."]}, "run_times": {"this_property": ["Our DFT code, r²SCAN+U single point with density of states (35 atoms, 10×10×10 k-mesh, 18×18×18 k-mesh for the density of states, spin-polarised): 64 min on 32 vCPUs (Intel Xeon)."]}}